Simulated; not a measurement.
{"formula": "SrYbI2F2", "space_group": "P4mm", "property": "relaxed structure and formation energy", "method": {"name": "r²SCAN+rVV10", "program": "our DFT code", "known_error": "On layered crystals in our tests, it missed measured formation enthalpies by 0.08 eV per atom and volumes by 1.9% on average; but in 131 F-rich crystals, r²SCAN+rVV10, mostly without a U, made every volume smaller than the measured one, by 6% on average. Its competing phases and elements may have used any of our builds. Put on one zero, their energies agreed within 0.13 meV per atom in nine of ten, but about one magnetic run in fifty ended in another state."}, "notes": ["A learned potential took the relaxation's first steps, and DFT finished it. No distortion of lower symmetry was looked for, except any that an order of spins or orbitals brings, so the crystal may be unstable against one.", "The values with spin–orbit coupling rest on a further run, with no atom moved. All the others leave it out. In our tests on six compounds, our DFT code and VASP differed by 0.01 eV per atom on average in the coupling's effect on the formation energy.", "The hull is built from a list of measured and predicted phases of these elements, in the same method. Most of those were relaxed by a learned potential and then loosely by DFT, which in a few left the potential's cell as it was.", "A label such as I1 counts that element's sites, in the structure's order.", "Our list of phases has no other structure of this formula, so none was compared.", "r²SCAN binds trivalent Yb too weakly, by about 0.6 eV for each Yb atom beyond its usual error, and divalent YbCl₂ by 0.4, in our tests against measurement.", "Its two gaps alone don't show whether spin–orbit coupling has inverted the bands.", "With spin–orbit coupling a gap in r²SCAN+rVV10 is usually too narrow, unless the bands are inverted, so it needn't be nearer the real one than the gap without."], "structure": {"cell": {"a": 4.103, "c": 8.963}, "sites": [["Sr", "1a", 0, 0, 0], ["Yb", "1b", 0.5, 0.5, 0.2962], ["I", "1a", 0, 0, 0.4687], ["I", "1b", 0.5, 0.5, 0.8138], ["F", "2c", 0.5, 0, 0.1543]], "relaxed_in": "r²SCAN+rVV10", "before_relaxation": {"source": "a calculated one from the Open Quantum Materials Database", "space_group": "P4mm", "cell": {"a": 3.995, "c": 8.852}, "sites": [["Sr", "1a", 0, 0, 0], ["Yb", "1b", 0.5, 0.5, 0.2979], ["I", "1a", 0, 0, 0.4819], ["I", "1b", 0.5, 0.5, 0.8092], ["F", "2c", 0.5, 0, 0.1653]]}}, "values": {"formation_energy_eV_per_atom": -3.049, "energy_above_hull_meV_per_atom": 12, "cohesive_energy_eV_per_atom": 4.53, "band_gap_eV": 0.93, "gap_is_direct": false, "least_direct_gap_eV": 0.96, "density_g_per_cm3": 6.08, "volume_Å3_per_atom": 25.15, "magnetic_order": "none", "formation_energy_with_spin_orbit_eV_per_atom": -3.017, "band_gap_with_spin_orbit_eV": 0.41, "least_direct_gap_with_spin_orbit_eV": 0.42, "dimensions_of_bonding": 2, "is_polar": true, "nearest_neighbours_Å": {"Yb–F": 2.41, "Sr–F": 2.47, "Yb–I": 3.29, "Sr–I": 3.35}, "neighbours": {"Sr": "4 F at 2.47 Å and 4 I at 3.35 Å [SrF₄I₄ square antiprism; 1 more I at 4.20 Å]", "Yb": "4 F at 2.41 Å and 4 I at 3.29 Å [YbF₄I₄ square antiprism]", "I1": "4 Yb at 3.29 Å", "I2": "4 Sr at 3.35 Å", "F": "2 Yb at 2.41 Å and 2 Sr at 2.47 Å"}, "shortest_distances_of_other_pairs_Å": {"Sr–Yb": 3.93}, "lowest_mixture_of_other_formulas": [{"formula": "SrIF", "space_group": "P4/nmm", "share_of_atoms": 0.5, "formation_energy_eV_per_atom": -3.175, "structure_is_from": "the Materials Project"}, {"formula": "YbIF", "space_group": "P4/nmm", "share_of_atoms": 0.5, "formation_energy_eV_per_atom": -2.948, "structure_is_by_analogy": true}], "energy_above_that_mixture_meV_per_atom": 12}, "notes_on_the_results": {"notes": ["Through its 4 I and 4 F, Sr shares faces with 4 Sr, edges with 4 Yb, and corners with 4 Sr. Through its 4 I and 4 F, Yb shares faces with 4 Yb, edges with 4 Sr, and corners with 4 Yb.", "The strongest bonds, judged by their lengths, form layers, and the shortest contact between those is I–I at 4.24 Å.", "The formation energy is relative to fcc Sr (ferromagnetic in r²SCAN+rVV10, unlike the real metal; the moments lower that metal by about 8 meV per Sr atom), fcc Yb, solid I₂ and F₂ molecules.", "No moments survive from a start with parallel spins.", "The band gap is indirect, from A to Γ. The least direct gap lies at Γ. r²SCAN puts ytterbium's filled 4f states too high, so the real gap may be much wider than r²SCAN's."]}, "run_times": {"relaxation_and_ground_state": ["The learned potential PET-MAD, first guess at the structure, which DFT may not use (6 atoms): 13 s on 4 vCPUs (AMD EPYC).", "Our DFT code, r²SCAN+rVV10 single point, 3 runs (6 atoms): from 12 s (72 k-points) to 24 s (512 k-points) on 4 vCPUs (Intel Xeon), summing to 53 s.", "Our DFT code, r²SCAN+rVV10 relaxation, 2 runs (6 atoms): 23 s (294 k-points, 2 steps) and 39 s (128 k-points, 7 steps) on 4 vCPUs (Intel Xeon).", "Our DFT code, r²SCAN+rVV10 single point with band energies, 2 runs (6 atoms, 144 k-points): 14 s (bands at 16 k-points) and 40 s (bands at 103 k-points) on 4 vCPUs (Intel Xeon).", "Our DFT code, r²SCAN+rVV10+SOC single point with band energies (6 atoms, 72 k-points, bands at 10 k-points): 34 s on 4 vCPUs (Intel Xeon).", "Our DFT code, r²SCAN+rVV10+SOC single point with band energies (6 atoms, 72 k-points, with a search for the band edges over many further k-points): 14 s on 16 vCPUs (AMD EPYC).", "Together these used 18 vCPU-minutes."]}}